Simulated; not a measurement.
{"formula": "Ca10V6O25", "space_group": "P-6", "property": "spin–orbit splittings at the band edges", "method": {"name": "r²SCAN with spin–orbit coupling", "program": "dft", "known_error": "In our tests on 11 semiconductors with no atom heavier than tellurium, r²SCAN's split-off energies were typically 5% under the measured ones (in Carrier and Wei, arXiv:cond-mat/0403409), while its gaps are usually too narrow, and its spin splittings have had only one test against measurement (Sakano et al., arXiv:1205.3005)."}, "notes": ["The bands, and so the gap, were made self-consistent with spin–orbit coupling, with no atom moved.", "The remaining notes are on the crystal's structure and ground state.", "In our tests on thirteen oxides of pentavalent V, the gap in r²SCAN was from 13% narrower than the measured one to 30% wider, and more often wider."], "caution": "The crystal's structure or ground state is in some doubt; see the notes after the results.", "structure": {"cell": {"a": 9.943, "c": 6.86}, "sites": [["Ca", "2g", 0, 0, 0.2448], ["Ca", "2h", "1/3", "2/3", 0.2513], ["Ca", "3j", 0.459, 0.1013, 0], ["Ca", "3k", 0.3834, 0.3233, 0.5], ["V", "3j", 0.0863, 0.7201, 0], ["V", "3k", 0.0263, 0.3045, 0.5], ["O", "1e", "2/3", "1/3", 0], ["O", "3j", 0.0243, 0.8506, 0], ["O", "3j", 0.19, 0.4749, 0], ["O", "3k", 0.076, 0.8802, 0.5], ["O", "3k", 0.1581, 0.4982, 0.5], ["O", "6l", 0.0216, 0.6003, 0.1979], ["O", "6l", 0.3436, 0.097, 0.3069]], "relaxed_in": "r²SCAN", "starting_structure": "a calculated one from the Alexandria database"}, "values": {"r²SCAN_gap_without_the_coupling_eV": 2.68, "r²SCAN_gap_with_the_coupling_eV": 2.68, "valence_top_at": "M", "conduction_bottom_at": "A", "valence_spin_splitting_meV": 0, "valence_spin_splitting_coefficient_α_eV_Å": "under 0.05", "conduction_spin_splitting_meV": 0, "conduction_spin_splitting_coefficient_α_eV_Å": "under 0.05"}, "ground_state": {"method": "r²SCAN", "program": "dft", "energy_above_hull_meV_per_atom": 0, "magnetic_order": "none"}, "notes_on_the_results": {"notes": ["Without the coupling, the valence edge at K has three levels within 285 meV. With it, the second pair of levels there lies 280 meV lower than the first, and the third 292 meV lower. The closest fit to one threefold level has a split-off energy of 18 meV. That doesn't count as a value, since unrelated levels can fit so small an energy by chance.", "Without the coupling, the conduction edge isn't a threefold level that lies clear of the other bands, so it gets no split-off energy.", "Spins at the valence edge: the band's two branches lie within 1 meV of each other. Near M they have no splitting that is linear in k, or one with a coefficient under 0.05 eV Å.", "Spins at the conduction edge: the band's two branches lie within 1 meV of each other. Near A they have no splitting that is linear in k, or one with a coefficient under 0.05 eV Å.", "The remaining notes are on the crystal's structure and ground state.", "Learned potentials relaxed some other structures of this formula and put them higher, and DFT didn't calculate them, so one may still be lower."]}, "run_times": {"this_property": ["r²SCAN+SOC single point with band energies (41 atoms, 36 k-points, with a search for the band edges over many further k-points): 2.7 min on 16 vCPUs (AMD EPYC)."]}}